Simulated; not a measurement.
{"formula": "Cu3GaAl2Se6", "space_group": "C2", "property": "relaxed structure and formation energy", "method": {"name": "r²SCAN", "program": "dft", "known_error": "On compounds other than oxides and halides in our tests, it missed measured formation enthalpies by 0.06 eV per atom and volumes by 1.6% on average. Its competing phases and elements may have used any of our builds. Put on one zero, their energies agreed within 0.13 meV per atom in nine of ten, but about one magnetic run in fifty ended in another state."}, "notes": ["A learned potential took the relaxation's first steps, and DFT finished it. No distortion of lower symmetry was looked for, except any that an order of spins or orbitals brings, so the crystal may be unstable against one.", "The hull is built from a list of measured and predicted phases of these elements, in the same method. Most of those were relaxed by a learned potential and then loosely by DFT, which in a few left the potential's cell as it was.", "In our tests the cohesive energies of 22 transition metals missed by 0.4 eV per atom on average, and a compound carries its elements' errors in proportion.", "A label such as Cu1 counts that element's sites, in the structure's order.", "The formation energy is relative to fcc Cu, α-Ga, fcc Al and trigonal Se.", "Our list of phases has no other structure of this formula, so none was compared.", "r²SCAN puts Cu's and Ag's filled d levels too high, so such a compound's gap is typically 0.6 to 1.1 eV too narrow, and can close."], "structure": {"cell": {"a": 7.919, "b": 11.061, "c": 12.521, "beta": 108.43}, "sites": [["Cu", "2a", 0, 0, 0], ["Cu", "2b", 0, 0.2517, 0.5], ["Cu", "4c", 0.1665, 0.5008, 0.3336], ["Cu", "4c", 0.1666, 0.75, 0.8328], ["Ga", "4c", 0.1668, 0.2505, 0.8337], ["Al", "2a", 0, 0.5005, 0], ["Al", "2b", 0, 0.7507, 0.5], ["Al", "4c", 0.1669, 1.0006, 0.3334], ["Se", "4c", 0.0822, 0.6245, 0.1665], ["Se", "4c", 0.0814, 0.8758, 0.6656], ["Se", "4c", 0.0834, 0.3765, 0.6662], ["Se", "4c", 0.0845, 0.1244, 0.1669], ["Se", "4c", 0.25, 0.3762, 0.0013], ["Se", "4c", 0.2495, 0.626, 0.5011]], "relaxed_in": "r²SCAN", "before_relaxation": {"source": "a guess, made by putting other elements into another crystal's structure, and relaxing or resizing it with learned potentials", "space_group": "C2", "cell": {"a": 7.922, "b": 11.077, "c": 12.523, "beta": 108.43}, "sites": [["Cu", "2a", 0, 0, 0], ["Cu", "2b", 0, 0.2499, 0.5], ["Cu", "4c", 0.1666, 0.4996, 0.333], ["Cu", "4c", 0.1673, 0.7499, 0.8338], ["Ga", "4c", 0.1666, 0.2492, 0.8333], ["Al", "2a", 0, 0.4996, 0], ["Al", "2b", 0, 0.7482, 0.5], ["Al", "4c", 0.1666, 0.9986, 0.3334], ["Se", "4c", 0.0821, 0.6239, 0.1665], ["Se", "4c", 0.0815, 0.8737, 0.6653], ["Se", "4c", 0.0833, 0.375, 0.666], ["Se", "4c", 0.0846, 0.1234, 0.1675], ["Se", "4c", 0.2498, 0.3754, 0.0004], ["Se", "4c", 0.2497, 0.6241, 0.501]]}}, "values": {"formation_energy_eV_per_atom": -0.693, "energy_above_hull_meV_per_atom": 1, "cohesive_energy_eV_per_atom": 3.77, "band_gap_eV": 1.12, "gap_is_direct": true, "least_direct_gap_eV": 1.12, "density_g_per_cm3": 5.03, "volume_Å3_per_atom": 21.68, "magnetic_order": "none", "dimensions_of_bonding": 3, "is_polar": true, "nearest_neighbours_Å": {"Al–Se": 2.4, "Cu–Se": 2.41, "Ga–Se": 2.43}, "neighbours": {"Cu1, Cu2, Cu3 and Cu4": "4 Se at 2.41 to 2.43 Å [CuSe₄ tetrahedron]", "Ga": "4 Se at 2.43 Å [GaSe₄ tetrahedron]", "Al1, Al2 and Al3": "4 Se at 2.40 to 2.41 Å [AlSe₄ tetrahedron]", "Se1, Se3, Se4 and Se5": "1 Al at 2.40 to 2.41 Å, 2 Cu at 2.41 to 2.42 Å and 1 Ga at 2.43 Å", "Se2 and Se6": "2 Al at 2.41 Å and 2 Cu at 2.42 to 2.43 Å"}, "shortest_distances_of_other_pairs_Å": {"Cu–Cu": 3.92, "Cu–Al": 3.93, "Cu–Ga": 3.93, "Ga–Al": 3.93, "Al–Al": 3.93}, "lowest_mixture_of_other_formulas": [{"formula": "CuAlSe2", "space_group": "I-42d", "share_of_atoms": 0.667, "formation_energy_eV_per_atom": -0.753, "structure_is_from": "the Materials Project"}, {"formula": "CuGaSe2", "space_group": "I-42d", "share_of_atoms": 0.333, "formation_energy_eV_per_atom": -0.575, "structure_is_from": "the Materials Project"}], "energy_above_that_mixture_meV_per_atom": 1}, "notes_on_the_results": {"notes": ["Through its 4 Se, Cu1 shares corners with 4 Cu (Cu–Se–Cu 109°), 4 Ga and 4 Al. Through their 4 Se, Cu2 and Cu3 each share corners with 4 Cu (Cu–Se–Cu 109°), 2 Ga and 6 Al. Through its 4 Se, Cu4 shares corners with 4 Cu (Cu–Se–Cu 109°), 3 Ga and 5 Al. Through its 4 Se, Ga shares corners with 8 Cu and 4 Al. Through its 4 Se, Al1 shares corners with 8 Cu and 4 Ga. Through its 4 Se, Al2 shares corners with 8 Cu and 4 Al (Al–Se–Al 110°). Through its 4 Se, Al3 shares corners with 8 Cu, 2 Ga and 2 Al (Al–Se–Al 110°).", "The relaxed crystal is itself among the listed phases, one built by analogy with a form of Cu₃In₂GaSe₆.", "No moments survive from a start with parallel spins.", "The band gap is direct, at Γ."]}, "run_times": {"relaxation_and_ground_state": ["The learned potential PET-MAD, first guess at the structure, which DFT may not use (24 atoms): 17 s on 4 vCPUs (AMD EPYC).", "r²SCAN single point, 2 runs (24 atoms): 24 s (24 k-points, spin-polarised) and 32 s (75 k-points) on 16 vCPUs (AMD EPYC).", "r²SCAN relaxation (24 atoms, 24 k-points, 4 steps): 24 s on 16 vCPUs (AMD EPYC).", "r²SCAN single point with band energies (24 atoms, 24 k-points, bands at 34 k-points): 34 s on 16 vCPUs (AMD EPYC).", "r²SCAN single point with band energies (24 atoms, 24 k-points, bands at 6 k-points): 37 s on 4 vCPUs (AMD EPYC).", "Together these used 34 vCPU-minutes."]}}